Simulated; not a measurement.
{"formula": "NaGd2RuO6", "space_group": "P2_1/c", "property": "Mössbauer parameters", "of": {"nucleus": "99Ru"}, "method": {"name": "r²SCAN", "program": "dft", "known_error": "In our tests its isomer shifts missed 11 measured ones by 0.06 mm/s on average, of a range of 1.9."}, "notes": ["The parameters are for atoms at rest. Velocities are for the γ ray of 89.4 keV. The coupling is eQVzz, for the excited level's tabulated quadrupole moment Q of +231 mb (Stone, IAEA, INDC(NDS)-0833, 2021).", "The hyperfine field rests on the calculated magnetic order, leaves out its orbital and dipolar parts, which can be as large, and isn't given as a value. In our tests on two oxides, with parallel spins, it was 0.9 and 2.9 times the measured one.", "The isomer shift is against Ru metal, from the density at the nucleus by a straight line that is fitted to the measured shifts of 11 sites. Four of those are complex ions, which we calculated in salts of our own choice. We haven't compared this nucleus's calculated couplings with measured ones.", "Spin–orbit coupling is left out, which can move the gradients at and beside Gd. In our tests it moved some heavy elements' by next to nothing, and Bi's in Bi₂Se₃ by over half.", "The gradients are those of the magnetic state, whose order, uneven filling of the orbitals or slight distortion can give a site a gradient or an asymmetry that the structure's symmetry forbids.", "The gradient at Ru depends on how its open d shell is filled, which spin–orbit coupling, left out here, can change. In our tests on four salts of Fe with nearly degenerate d orbitals, the splittings were mostly 1.6 to 3 times too large.", "The remaining notes are on the crystal's structure and ground state.", "r²SCAN can choose the wrong magnetic order, or give one to a crystal that really has none."], "caution": "The crystal's structure or ground state is in some doubt; see the notes after the results.", "values": {"sites": {"Ru": {"isomer_shift_mm_per_s": 0.08, "quadrupole_coupling_mm_per_s": 0.17, "Vzz_1e21_V_per_m2": 2.15, "asymmetry": 0.57, "Vzz_axis": "towards a neighbouring O", "contact_hyperfine_field_T": null}}}, "structure": {"cell": {"a": 5.414, "b": 5.839, "c": 9.432, "beta": 123.83}, "sites": [["Na", "2a", 0, 0, 0], ["Gd", "4e", 0.2213, 0.0742, 0.745], ["Ru", "2d", 0.5, 0, 0.5], ["O", "4e", 0.1501, 0.1717, 0.4459], ["O", "4e", 0.2624, 0.7171, 0.4235], ["O", "4e", 0.402, 0.0588, 0.2703]], "relaxed_in": "r²SCAN", "starting_structure": "a guess, made by putting other elements into another crystal's structure, and relaxing or resizing it with learned potentials"}, "ground_state": {"method": "r²SCAN", "program": "dft", "energy_above_hull_meV_per_atom": 0, "magnetic_order": "antiferromagnetic"}, "notes_on_the_results": {"notes": ["At Ru the calculation gives a contact hyperfine field of size 49.6 T.", "By Löwdin's projections, Ru's d orbitals hold 5.96 electrons, and dxy + dx²−y² − (dxz + dyz)/2 − dz² is 0.00, with z along the axis of Vzz. These counts move charge from anions to cations, so they compare only between sites with like neighbours, and to about 0.03 electron. A positive imbalance makes Vzz more positive, but uneven p orbitals, which aren't counted, often outweigh it.", "The remaining notes are on the crystal's structure and ground state.", "Without a U, the gap in r²SCAN of a compound with moments on an open d shell can be several times too narrow.", "The ground state leaves out spin–orbit coupling, which is strong on Ru, and can change or remove the moments, and with them the order and any gap."]}, "run_times": {"this_property": ["r²SCAN single point with electric field gradients (40 atoms, 80 k-points, spin-polarised): 79 s on 16 vCPUs (Intel Xeon).", "r²SCAN single point (40 atoms, 80 k-points, spin-polarised): 80 s on 16 vCPUs (Intel Xeon).", "Together these used 42 vCPU-minutes."]}}